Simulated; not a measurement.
{"formula": "SrMnAuP", "space_group": "P4/nmm", "property": "band gap", "method": {"name": "HSE06, without phonons or spin–orbit coupling", "program": "dft", "known_error": "In our tests HSE06 closed several narrow gaps, of up to 0.3 eV, and an optical one of 0.75 eV. A zero can also be false where the real crystal has a lower symmetry."}, "notes": ["The run keeps the crystal's symmetry, so it could miss a gap that needs orbitals or charges to order.", "The remaining notes are on the crystal's structure and ground state.", "r²SCAN can give a metal moments that are too large, or that the real one lacks, and can choose the wrong order."], "values": {"band_gap_eV": 0.0}, "structure": {"origin_choice": 2, "cell": {"a": 3.957, "c": 11.072}, "sites": [["Sr", "2c", 0.25, 0.25, 0.2699], ["Mn", "2a", 0.75, 0.25, 0], ["Au", "2b", 0.75, 0.25, 0.5], ["P", "2c", 0.25, 0.25, 0.8721]], "relaxed_in": "r²SCAN", "starting_structure": "a calculated one from the Alexandria database"}, "ground_state": {"method": "r²SCAN", "program": "dft", "energy_above_hull_meV_per_atom": 61, "band_gap_eV": 0.0, "band_gap_with_spin_orbit_eV": 0.0, "magnetic_order": "antiferromagnetic"}, "run_times": {"this_property": ["HSE06 single point with band energies (16 atoms, 50 k-points, bands at 10 k-points, spin-polarised): 76 s on 16 vCPUs (AMD EPYC).", "HSE06 single point (16 atoms, 50 k-points, spin-polarised): 58 s on 16 vCPUs (AMD EPYC).", "Together these used 36 vCPU-minutes."]}}